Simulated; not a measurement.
{"material": "amorphous SiO₂/largely crystalline HfO₂ with an oxide layer of 50% Ac and 50% Zr", "family": "dipole layers between amorphous silica and largely crystalline hafnia", "design": {"dopant": "Zr", "codopant": "Ac", "share": 50}, "added_cations_1e14_per_cm2": {"Ac": 3.63, "Zr": 3.63}, "method": "Learned potentials made this structure. NEP89 quenched the two films, and PET-MAD relaxed them, and then, with every mass set to 25 u, melted the middle of the stack at 5000 K, held it at 3200 K for 4.5 ps, cooled it to 1400 K in 9 ps and then to 100 K, and relaxed it. r²SCAN at 500 eV (PAW, Γ point, dipole correction) then relaxed it for up to 12 steps, towards 0.12 eV/Å. Atoms tagged 0 stayed where the potentials put them, and those tagged 2 moved as one body. The undoped stacks' and crystalline oxides' values were calculated beforehand in the DFT code, with the same PAW files. A threshold shift is the vacuum step of a blank, which is the same stack with a layer of HfO₂, less this stack's.", "check_against_measurements": "This method missed its check: for six elements, differences between mean shifts were 0.32 V off, where 0.25 was allowed and predicting no change gives 0.44. That supports a large change's direction, and not its size. The other quantities are unchecked. No measured shift was compared for Ac. No measured shift was compared for Zr.", "limits": "There is no silicon channel, gate metal or fixed charge, and the layer was put at the interface by hand. The potentials have no explicit long-range electrostatics. PET-MAD's energies favour large dipoles more than r²SCAN's do, so it probably exaggerates differences between layers. The slab's free faces can set its gap. The melt's height is fixed by an assumed volume for each oxide, which the added thickness mostly repeats.", "note": "This is one small glass. Its step scatters from glass to glass by 0.6 to 1.2 V, depending on the layer, so only the mean of many is a prediction. A state's shares are as the DFT code divides it among the atoms, and another division would give other shares.", "zero_of_the_shifts": "The blank only adds HfO₂ to HfO₂, which should shift nothing, yet its vacuum step lies 0.26 ± 0.05 V from that of the stack with no layer, for an unknown cause. So the zero of these shifts is unsure by about that much, and those from the blank were mostly more negative than the measured ones.", "threshold_shift_of_all_cells_V": {"mean": -0.488, "standard_error": 0.071, "cells": 126, "mean_from_the_stack_with_no_layer": -0.225}, "r2SCAN": {"vacuum_step_hafnia_less_silica_eV": -1.925, "slab_gap_eV": 3.969, "highest_filled_state_shares": {"O": 0.91, "Si": 0.03, "Hf": 0.02, "Ac": 0.03, "Zr": 0.0}, "lowest_empty_state_shares": {"O": 0.39, "Si": 0.0, "Hf": 0.6, "Ac": 0.0, "Zr": 0.01}, "threshold_shift_V": 0.103, "largest_force_left_eV_per_angstrom": 0.099, "dopants": {"Ac": {"effective_coordination_number": 6.34, "oxygen_bond_angstrom": 2.586, "share_of_its_oxygens_on_Si": 0.39, "share_of_its_oxygens_on_Hf": 0.57}, "Zr": {"effective_coordination_number": 5.0, "oxygen_bond_angstrom": 2.068, "share_of_its_oxygens_on_Si": 0.55, "share_of_its_oxygens_on_Hf": 0.41}}, "Si_O_Si_bridges": 41, "oxygens_on_one_Si": 14, "O_O_bonds": 0}, "structure_from_the_learned_potentials": {"cell_angstrom": [10.5, 10.5, 29.0], "elements": "O O Si O O O O O O Si Si Si Si O O Si O Si O O O Si Si O O Si O O Si O O O O Si O Si Si O O Si O O O O O O O O Si O O O Si O O O O Si Si Si Si O Si Si O O O O O Si O O Hf O O Hf O Hf Hf O O O Hf Hf O O Hf O Hf O Hf O O O Hf O Hf O O O O O Hf O O O O O O O O O O O O O O O O Hf O O Hf Hf O O O Hf O O Hf Hf O O O Hf O O Hf Hf O Hf Hf Hf Ac Ac Zr Zr Ac O O O O O Ac Zr O O O O O Zr O O O O", "tags": "1100100101001000111011101110101010011110011010010110010101100001001110102121212121212111222222121111122122221112111121111112112222112222122121221111111111111111111111", "positions_angstrom": [[0.144, 0.989, 12.344], [4.422, 8.421, 9.758], [0.344, 5.976, 6.069], [9.718, 9.804, 5.258], [4.585, 1.448, 9.827], [4.152, 6.838, 7.756], [7.251, 0.693, 5.142], [8.589, 5.529, 11.644], [0.529, 8.757, 7.376], [8.231, 9.308, 10.402], [0.458, 9.596, 8.748], [3.5, 6.407, 6.329], [9.503, 4.958, 12.836], [6.832, 5.11, 6.619], [0.654, 3.058, 7.801], [5.507, 4.121, 6.488], [7.11, 10.218, 9.626], [0.585, 7.555, 13.479], [7.809, 5.513, 9.049], [6.113, 8.684, 7.762], [2.236, 4.44, 12.081], [5.117, 3.0, 9.48], [7.599, 6.199, 10.513], [4.323, 5.068, 5.872], [1.381, 8.336, 12.374], [4.361, 1.033, 11.397], [4.475, 3.457, 14.451], [5.189, 3.599, 7.996], [0.681, 2.101, 9.074], [5.562, 2.706, 5.616], [6.149, 6.156, 11.253], [8.28, 10.356, 7.345], [5.819, 1.2, 12.173], [6.818, 10.139, 8.028], [4.544, 0.043, 5.226], [2.823, 3.366, 11.112], [5.891, 4.137, 14.145], [8.257, 9.745, 11.946], [9.637, 9.466, 9.659], [5.759, 1.071, 5.779], [3.595, 9.379, 7.376], [6.16, 8.093, 13.29], [6.563, 2.99, 10.273], [9.48, 6.137, 6.999], [3.379, 2.129, 12.054], [8.721, 3.647, 7.349], [3.735, 7.748, 5.367], [1.684, 9.107, 9.684], [0.486, 8.895, 5.742], [9.891, 2.299, 10.046], [7.911, 7.744, 10.306], [1.92, 6.02, 6.547], [4.563, 8.34, 8.18], [8.304, 1.846, 11.999], [1.916, 9.595, 5.298], [4.087, 3.958, 10.272], [0.292, 7.362, 5.173], [5.436, 6.812, 12.579], [6.831, 2.421, 11.763], [8.717, 0.44, 5.874], [3.476, 9.358, 5.748], [0.119, 4.393, 5.59], [10.071, 3.192, 6.585], [9.852, 2.196, 11.642], [9.642, 1.796, 5.872], [0.574, 0.648, 8.372], [5.748, 5.735, 13.854], [1.897, 2.565, 10.017], [6.641, 3.578, 12.846], [8.234, 5.179, 7.486], [9.699, 8.346, 13.762], [5.866, 0.78, 7.375], [6.584, 6.014, 22.331], [7.797, 9.682, 14.991], [4.835, 7.127, 22.04], [8.3, 4.819, 19.6], [6.582, 4.641, 23.803], [6.152, 6.974, 18.327], [1.336, 3.35, 23.431], [8.24, 3.623, 17.785], [3.086, 4.641, 23.802], [6.964, 3.21, 19.877], [8.335, 8.6, 23.427], [8.795, 3.2, 15.821], [1.337, 9.856, 21.845], [1.349, 10.468, 17.72], [8.254, 9.438, 19.872], [9.6, 1.637, 17.286], [3.084, 6.014, 22.329], [3.084, 9.891, 23.803], [10.085, 0.767, 22.327], [10.085, 4.644, 23.804], [3.085, 2.2, 23.858], [6.585, 7.45, 23.856], [3.053, 6.122, 18.033], [1.336, 4.605, 21.848], [10.3, 7.08, 18.317], [6.635, 8.467, 19.58], [1.006, 5.389, 18.147], [3.46, 9.484, 15.737], [6.358, 7.825, 16.598], [8.333, 4.605, 21.848], [8.335, 3.35, 23.431], [8.349, 6.372, 18.209], [10.085, 2.202, 23.855], [3.084, 7.45, 23.854], [4.835, 1.879, 22.041], [10.085, 7.453, 23.855], [5.529, 1.172, 16.522], [8.692, 1.469, 14.842], [6.956, 0.639, 20.172], [8.333, 9.855, 21.843], [9.715, 3.286, 19.901], [9.929, 0.653, 20.136], [3.075, 5.089, 19.868], [2.955, 0.337, 20.14], [8.334, 7.13, 22.04], [8.049, 10.439, 18.144], [6.54, 5.751, 20.192], [9.061, 10.303, 16.399], [10.203, 8.609, 19.635], [6.67, 3.822, 15.555], [1.194, 1.949, 16.964], [6.584, 0.764, 22.331], [1.558, 2.607, 18.748], [5.216, 5.08, 18.076], [10.084, 9.893, 23.797], [1.336, 8.6, 23.427], [4.834, 9.852, 21.846], [1.336, 1.882, 22.04], [8.423, 1.924, 19.089], [1.052, 4.204, 19.771], [4.836, 4.603, 21.846], [6.586, 2.2, 23.857], [6.585, 9.891, 23.802], [4.835, 8.598, 23.43], [0.325, 3.401, 15.775], [8.334, 1.881, 22.04], [3.084, 0.764, 22.332], [1.145, 10.19, 19.677], [1.334, 7.13, 22.039], [5.122, 4.059, 19.797], [10.084, 6.016, 22.332], [4.836, 3.349, 23.429], [4.934, 10.453, 18.777], [5.34, 10.147, 14.498], [4.744, 3.003, 16.624], [1.652, 8.989, 16.112], [7.804, 7.185, 14.943], [3.889, 7.084, 12.316], [1.404, 7.343, 14.88], [8.828, 4.767, 14.313], [10.077, 5.847, 20.178], [4.562, 2.522, 18.665], [2.17, 4.522, 14.415], [2.954, 8.524, 11.109], [10.199, 3.57, 12.415], [0.217, 6.007, 13.092], [9.718, 8.379, 16.819], [4.284, 7.649, 18.517], [1.725, 7.76, 17.786], [9.348, 10.418, 13.429], [0.318, 10.388, 15.273], [3.884, 10.107, 11.944], [3.306, 5.105, 16.41], [2.93, 2.263, 16.125]]}, "structure_after_r2SCAN": {"cell_angstrom": [10.5, 10.5, 29.0], "elements": "O O Si O O O O O O Si Si Si Si O O Si O Si O O O Si Si O O Si O O Si O O O O Si O Si Si O O Si O O O O O O O O Si O O O Si O O O O Si Si Si Si O Si Si O O O O O Si O O Hf O O Hf O Hf Hf O O O Hf Hf O O Hf O Hf O Hf O O O Hf O Hf O O O O O Hf O O O O O O O O O O O O O O O O Hf O O Hf Hf O O O Hf O O Hf Hf O O O Hf O O Hf Hf O Hf Hf Hf Ac Ac Zr Zr Ac O O O O O Ac Zr O O O O O Zr O O O O", "tags": "1100100101001000111011101110101010011110011010010110010101100001001110102121212121212111222222121111122122221112111121111112112222112222122121221111111111111111111111", "positions_angstrom": [[0.092, 1.15, 12.418], [4.414, 8.463, 9.759], [0.344, 5.976, 6.069], [9.718, 9.804, 5.258], [4.536, 1.467, 9.84], [4.152, 6.838, 7.756], [7.251, 0.693, 5.142], [8.525, 5.677, 11.604], [0.529, 8.757, 7.376], [8.206, 9.339, 10.35], [0.458, 9.596, 8.748], [3.5, 6.407, 6.329], [9.344, 5.093, 12.842], [6.832, 5.11, 6.619], [0.654, 3.058, 7.801], [5.507, 4.121, 6.488], [7.098, 10.283, 9.609], [0.486, 7.7, 13.499], [7.8, 5.517, 9.032], [6.113, 8.684, 7.762], [2.033, 4.513, 11.84], [5.085, 3.005, 9.474], [7.523, 6.26, 10.446], [4.323, 5.068, 5.872], [1.319, 8.306, 12.316], [4.282, 1.088, 11.418], [4.265, 3.64, 14.339], [5.189, 3.599, 7.996], [0.681, 2.098, 9.068], [5.562, 2.706, 5.616], [6.059, 6.167, 11.138], [8.28, 10.356, 7.345], [5.754, 1.2, 12.174], [6.818, 10.139, 8.028], [4.544, 0.043, 5.226], [2.768, 3.416, 11.014], [5.72, 4.236, 14.05], [8.25, 9.806, 11.869], [9.626, 9.438, 9.627], [5.759, 1.071, 5.779], [3.595, 9.379, 7.376], [6.102, 8.154, 13.111], [6.528, 2.991, 10.261], [9.48, 6.137, 6.999], [3.341, 2.248, 12.043], [8.721, 3.647, 7.349], [3.735, 7.748, 5.367], [1.681, 9.115, 9.665], [0.486, 8.895, 5.742], [9.92, 2.382, 10.063], [7.799, 7.803, 10.215], [1.92, 6.02, 6.547], [4.563, 8.34, 8.18], [8.255, 1.916, 11.976], [1.916, 9.595, 5.298], [4.063, 4.003, 10.225], [0.292, 7.362, 5.173], [5.374, 6.858, 12.458], [6.752, 2.426, 11.757], [8.717, 0.44, 5.874], [3.476, 9.358, 5.748], [0.119, 4.393, 5.59], [10.071, 3.192, 6.585], [9.808, 2.322, 11.656], [9.642, 1.796, 5.872], [0.574, 0.648, 8.372], [5.669, 5.824, 13.747], [1.955, 2.488, 9.941], [6.506, 3.598, 12.81], [8.234, 5.179, 7.486], [9.629, 8.541, 13.738], [5.866, 0.78, 7.375], [6.105, 6.059, 22.135], [7.599, 9.812, 14.857], [4.356, 7.172, 21.844], [7.825, 4.907, 19.408], [6.104, 4.686, 23.607], [5.725, 7.064, 18.005], [0.858, 3.395, 23.235], [7.83, 3.748, 17.692], [2.607, 4.686, 23.606], [6.519, 3.297, 19.725], [7.856, 8.645, 23.231], [8.477, 3.333, 15.746], [0.859, 9.9, 21.648], [0.799, 10.712, 17.673], [7.73, 9.546, 19.676], [9.231, 1.843, 17.196], [2.605, 6.059, 22.133], [2.606, 9.936, 23.607], [9.606, 0.812, 22.131], [9.606, 4.688, 23.608], [2.606, 2.245, 23.662], [6.106, 7.495, 23.66], [2.585, 6.279, 17.897], [0.858, 4.65, 21.651], [9.799, 7.208, 18.204], [6.162, 8.541, 19.274], [0.557, 5.629, 17.963], [3.152, 9.748, 16.132], [5.917, 8.006, 16.295], [7.854, 4.65, 21.652], [7.856, 3.395, 23.235], [7.892, 6.469, 17.932], [9.606, 2.247, 23.659], [2.605, 7.495, 23.658], [4.356, 1.924, 21.845], [9.606, 7.498, 23.659], [5.222, 1.306, 16.339], [8.43, 1.613, 14.771], [6.487, 0.717, 19.998], [7.854, 9.9, 21.647], [9.307, 3.38, 19.768], [9.506, 0.649, 19.956], [2.632, 5.252, 19.714], [2.451, 0.325, 19.962], [7.856, 7.174, 21.844], [7.643, 10.576, 17.956], [6.082, 5.858, 19.985], [8.768, 10.51, 16.307], [9.556, 8.595, 19.6], [6.417, 3.929, 15.491], [0.852, 2.106, 16.77], [6.106, 0.809, 22.135], [1.236, 2.902, 18.49], [4.852, 5.128, 17.858], [9.605, 9.938, 23.601], [0.857, 8.645, 23.231], [4.356, 9.897, 21.65], [0.858, 1.927, 21.844], [8.028, 2.007, 18.982], [0.595, 4.352, 19.565], [4.357, 4.648, 21.649], [6.107, 2.245, 23.661], [6.107, 9.936, 23.606], [4.356, 8.643, 23.234], [-0.011, 3.558, 15.651], [7.856, 1.926, 21.844], [2.606, 0.809, 22.135], [0.713, 9.979, 19.495], [0.856, 7.175, 21.843], [4.683, 4.14, 19.591], [9.605, 6.06, 22.135], [4.357, 3.394, 23.233], [4.423, 10.499, 18.521], [5.078, 9.996, 14.558], [4.444, 3.098, 16.463], [1.313, 9.211, 16.201], [7.691, 7.32, 14.858], [3.811, 7.085, 12.255], [1.302, 7.633, 14.912], [8.535, 4.903, 14.24], [9.585, 5.928, 19.99], [4.131, 2.61, 18.487], [1.939, 4.479, 14.225], [2.92, 8.549, 11.094], [10.064, 3.709, 12.453], [0.039, 6.131, 13.24], [9.427, 8.543, 16.689], [3.878, 7.74, 18.238], [1.253, 8.16, 18.102], [9.178, 10.58, 13.381], [0.102, 10.646, 15.259], [3.741, 10.181, 11.974], [2.868, 5.343, 16.275], [2.588, 2.455, 15.928]]}, "run_times": ["melt and quench of 2 cells with the learned potential PET-MAD, 64 runs (166 atoms): 3,029 to 5,940 s each on 4 vCPUs (AMD EPYC, Intel Xeon).", "r²SCAN relaxation, 128 runs (166 atoms): 300 to 3,095 s each on 16 vCPUs (AMD EPYC, Intel Xeon).", "HSE06 single point, 4 runs (166 atoms): 790 to 1,558 s each on 16 vCPUs (AMD EPYC, Intel Xeon)."]}